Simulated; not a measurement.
{"series": "Substitutional O at the 90° Shockley partial (double period) in diamond-cubic elements", "what_changes": "the host", "about": "These values are gathered from the members' own records, and the series may have further members that aren't given here. A pair of members is compared in the methods that have both. The methods disagree on it if two put it in opposite orders, each by more than any stated margin, and it's otherwise too close to tell if one is within that margin. Signs are counted likewise. A percentage is null where the mean size is within the margin. Agreement between methods doesn't show that they're right.", "quantities": [{"quantity": "the binding energy at the best place found, with the Fermi level at mid-gap unless a note says otherwise, in eV (positive for attraction)", "methods_and_checks": ["Plane-wave PAW DFT, on periodic arrays of dislocations 1 to 4 nm apart. r²SCAN relaxed the structures, and the other methods are single points. This kind of calculation missed its small check against measurements. In Si, r²SCAN binds neutral O 44% and neutral B 90% more strongly than measured, and neutral Au 53% more weakly, though measurements average over sites. A weaker check of sites, mostly against images of nitride alloys, passed with 9 of 10: in eight cases in GaN, AlN and diamond (four from one experiment) r²SCAN puts the solute on the observed side of the core, as its size alone would, and in GaN it picks the dislocation that gathers more Al, but not the one that gathers more Mg. Binding energies in other hosts, and the charge levels, are unchecked."], "members": [{"member": "diamond", "r²SCAN": 3.19, "HSE06": 3.23, "dielectric-dependent r²SCAN hybrid": 3.13}, {"member": "Si", "r²SCAN": 1.98, "HSE06": 2.06, "dielectric-dependent r²SCAN hybrid": 2.05}], "agreement": {"margin": 0.03, "all methods": {"on_each_member's_sign": {"agree": 2, "disagree": 0}, "on_each_pair's_order": {"agree": 1, "disagree": 0}}, "HSE06 against r²SCAN": {"on_each_member's_sign": {"agree": 2, "disagree": 0}, "on_each_pair's_order": {"agree": 1, "disagree": 0}, "mean_difference": 0.06, "mean_absolute_difference_as_percent_of_the_mean_size": 2.3, "mean_absolute_difference_in_changes_between_members_as_percent_of_their_mean_size": 3.3}, "dielectric-dependent r²SCAN hybrid against r²SCAN": {"on_each_member's_sign": {"agree": 2, "disagree": 0}, "on_each_pair's_order": {"agree": 1, "disagree": 0}, "mean_difference": 0.005, "mean_absolute_difference_as_percent_of_the_mean_size": 2.5, "mean_absolute_difference_in_changes_between_members_as_percent_of_their_mean_size": 10.7}}}]}